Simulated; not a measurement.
{"formula": "Co2TiGa", "space_group": "P4/mmm", "property": "optical response and colour of a metal", "method": {"name": "r²SCAN", "program": "dft", "known_error": "In our tests on 21 metals, its reflectance near 633 nm missed the measured one by 4 percentage points in the median, but by 19 to 28 in copper, TiN and AuAl₂, and in an earlier test by 38 in VN."}, "notes": ["The spectrum is that of independent particles, without local fields or spin–orbit coupling. The free electrons' damping isn't calculated, but taken as 0.1 eV. The transitions between bands are smeared by 0.1 eV, and their lifetimes, which would smooth peaks and dips, are left out.", "A reflectance is a flat surface's at normal incidence, and the colour is that of its mirror reflection in daylight. They and ε are means over polarisations. The film is free-standing and has that mean ε, and the sunlight is AM1.5G. The sphere is far smaller than the wavelength, and a value for a range is a mean over photon energy.", "These are the figures of the magnetic order that is given, and can change much with that order. The plasma energy and colour can be far off if the moments are false.", "The lowest plasmon is taken as the first energy at which ε₁ rises through zero with an ε₂ under 2, or under 5 if that zero is sharp. The strongest peak of energy loss can lie far higher. Over 8 eV ε₁ often grazes zero, so the plasmon can be many eV wide, and another zero could have counted. Its energy hasn't been tested against measurement.", "The remaining notes are on the crystal's structure and ground state.", "r²SCAN puts the magnetic metals Cr, Fe and Co too low in energy beside many of their compounds, so one that has been made can seem unstable, most of all where that element is among its competing phases.", "r²SCAN can give a metal moments that are too large, or that the real one lacks, and can choose the wrong order."], "values": {"unscreened_plasma_energy_of_free_electrons_eV": 3.55, "polarisation_of_plasmon_and_onset": "none, as they are those of the mean ε", "lowest_plasmon_eV": 16.76, "interband_onset_eV": null, "reflectance_percent": {"450 nm": 55, "550 nm": 56, "633 nm": 52, "650 nm": 51}, "permittivity_at_633_nm": {"ε1": 22, "ε2": 23}, "interband_ε2": {"0.5 eV": 19, "0.75 eV": 15, "1 eV": 11, "1.25 eV": 14, "1.5 eV": 13, "2 eV": 23, "3 eV": 26, "5 eV": 9.6}, "colour_CIELAB": {"L*": 79, "a*": -4, "b*": 0, "C*": 4}, "sunlight_absorbed_by_an_opaque_piece_percent": 49, "daylight_through_a_10_nm_film_percent": 14, "width_of_hyperbolic_range_eV": 0.0, "absorption_of_a_small_sphere_in_water_um2_per_um3": {"400 to 700 nm": 7.3, "700 to 1350 nm": 3.1}, "mean_interband_ε2_from_800_to_2500_nm": 14}, "structure": {"cell": {"a": 4.069, "c": 2.969}, "sites": [["Co", "2e", 0, 0.5, 0.5], ["Ti", "1a", 0, 0, 0], ["Ga", "1c", 0.5, 0.5, 0]], "relaxed_in": "r²SCAN", "starting_structure": "a calculated one from the Open Quantum Materials Database"}, "ground_state": {"method": "r²SCAN", "program": "dft", "energy_above_hull_meV_per_atom": 127, "magnetic_order": "ferromagnetic"}, "notes_on_the_results": {"notes": ["The free electrons' plasma energy is 3.55 eV (3.6 across c and 3.5 along c). The mean ε₁ first rises through zero at 0.74 eV, but with an ε₂ of 18 that is too damped to count as a plasmon. The lowest zero that is sharp, or has little loss, is the plasmon at 16.76 eV.", "Up to 8 eV, the mean ε₂ of the transitions between bands has local peaks of 21 at 0.6 eV and 33 at 2.4 eV. It is already over 1 at 0.3 eV, the lowest energy that is looked at, so no onset is given. A clear window, in which it stays under 1 just above the plasmon, is looked for only where the plasmon lies under 5 eV.", "At 633 nm, depending on the polarisation, it reflects 53% across c and 49% along c, a contrast of 4 points.", "Between 0.5 and 5 eV, a small sphere of it in water absorbs with its most prominent peak at 0.82 eV, where its cross-section for each volume is 4.6 μm² per μm³ and ε is 2.2 + 15i for the polarisation that absorbs most. By 5 eV that cross-section has risen further, to 54. The sphere's plasmon needs ε₁ near −3.5 and a small ε₂.", "From 3.07 eV to 3.17 eV, ε₁ is negative for one polarisation and positive for another, and that is the widest of several such stretches. But to count as hyperbolic it has to be larger in size than ε₂ in both, and no such range is 0.05 eV wide. Within that stretch it comes nearest at 3.15 eV, where ε is −0.71 + 24i across c and 0.92 + 29i along c.", "The remaining notes are on the crystal's structure and ground state.", "The crystal lies 127 meV per atom above another structure of this formula, a measured one (COD 1525031) in space group Fm-3m."]}, "run_times": {"this_property": ["r²SCAN single point with independent-particle optics (4 atoms, 4,096 k-points, 64 bands, k·p interpolation between the k-points, spin-polarised): 2.6 min on 4 vCPUs (Intel Xeon)."]}}